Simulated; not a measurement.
{"title": "Ge (adatom) + Si (top layer) → Ge (top layer) + Si (adatom), on Si(001)-2×1, strained by −1.5% in its plane, with its path", "sort": "an adatom's exchange into the top layer", "process": "epitaxy on Si from the vapour, or its doping, pretreatment or contamination", "equation": "Ge (adatom) + Si (top layer) → Ge (top layer) + Si (adatom)", "surface": "Si(001)-2×1, strained by −1.5% in its plane: rows of dimers, eight to a cell. It is clean. Before the step it holds one adatom, in the lowest place that was found outside the top layer. The displaced atom ends wherever the lowest path that was found leaves it, which needn't be its own lowest place.", "series": [{"series": "an adatom's exchange into the top layer, as the strain changes (dopant: Ge; crystal: Si; face: (001)-2×1; cover: none)", "what_changes": "the strain", "here": "strained by −1.5% in its plane"}, {"series": "an adatom's exchange into the top layer, as the dopant changes (crystal: Si; face: (001)-2×1; cover: none; strain: strained by −1.5% in its plane)", "what_changes": "the dopant", "here": "Ge"}], "method": {"slab": "The slab has 7 atomic layers, and was built, before its strain, at the bulk's r²SCAN+rVV10 lattice constants. Its lowest two layers are held, as is the underside's ending of H. The top's reconstruction and cover were chosen, and weren't tested against others. For this record DFT relaxed all but the 64 held atoms of the slab's 145 (GeSi₁₁₂H₃₂), in a periodic cell of 15.14 by 15.14 Å at 90° (2.29 nm²) that is 22.5 Å high.", "dft": "Plane-wave PAW DFT in our DFT code, with a cutoff of 510 eV (around which the plane waves fade out), the single k-point (0.25, 0.25), Gaussian smearing of 0.02 eV and a dipole correction. Structures were converged on r²SCAN+rVV10's own forces, to 0.03 eV/Å unless a doubt says otherwise, by our optimiser, in which a learned potential only chooses the next point. Each energy is then a single point with a search for lower electronic states, magnetic ones included. The values in HSE06-D3(BJ), rev-vdW-DF2 and RPBE are such single points on r²SCAN+rVV10's structures, and not those methods' own minima or saddles. RPBE has no dispersion term, so can put a state that dispersion binds, as it does a large adsorbed molecule, far too high. The values on a finer k-mesh are single points on the same structures. VASP 6.6.1 repeated r²SCAN+rVV10's single points, with its own PAW datasets and a cutoff of 600 eV.", "search": "Paths were searched with the potential PET-MAD (PET-MAD-S 1.6, learned from r²SCAN without spin), with D3(BJ) added. It relaxed 32 chains of images to 8 given ends, and found 19 paths, repeats included. 3 of the lowest paths were then tried in DFT. The record gives one that runs downhill from the gas if there is one, and otherwise the lowest, preferring those without side reactions. Each saddle has a negative curvature in DFT, and was followed down on both sides. A lower path, or another reaction altogether, may exist.", "zero_point_terms": "They are harmonic, from the vibrations of 6 atoms at and around the reacting bonds, with all the others held. Each is for r²SCAN+rVV10's own states, and needn't suit a method whose value is between others.", "warnings": "The optimiser's points go through the program's interface for dynamics, which can warn of a trajectory's energy whenever the search jumps to an unrelated structure. A real change of electronic state at a given structure shows against its single point, and is then listed as a doubt."}, "known_errors": ["This sort of step hasn't been checked against measurements. Where 17 of our saddles' energies from the gas were set against experiments, mostly for small molecules on silicon and metals, r²SCAN+rVV10 was off by 0.38 eV on average (70% of their mean size), and too low in 16. On the same structures the error was 0.30 eV (55%) in rev-vdW-DF2, 0.28 eV (51%) in RPBE.", "In 94 random steps of this kind, a second search with two to four times the tries found a path more than 0.1 eV lower, or one with no barrier, in 6, where barriers averaged 1.0 eV. Six slower ones hadn't ended, and neither search can find a mechanism that wasn't among its routes.", "On our structures, mostly of non-metals, VASP's single points repeated 133 of r²SCAN+rVV10's barriers to 0.008 eV on average (1% of their mean size), and 159 reaction energies to 0.012 eV (1%). A finer k-mesh moved such values by under 0.01 eV on average (under 1%), and by 0.17 eV at most.", "Energies are electronic ones, extrapolated to no smearing, with no zero-point, thermal or entropy terms and no spin–orbit coupling. They hold for this slab and coverage, and the slab's size wasn't varied for this case."], "doubts": ["Some of these results are doubtful; see the notes after them."], "reacting_bonds": {"site_and_mechanism": "the Ge adatom takes a top Si atom's place, and pushes it out onto the surface"}, "outcome": "4 saddles were found on the path.", "values": [{"quantity": "barrier", "definition": "The energy of saddle 3 less that of the surface before the step. It's the path's largest rise from a minimum to a later saddle.", "eV": {"r²SCAN+rVV10": 1.3, "HSE06-D3(BJ)": 1.4, "rev-vdW-DF2": 1.21, "RPBE": 1.27, "r²SCAN+rVV10 on a finer k-mesh": 1.29, "r²SCAN+rVV10 in VASP": 1.3}, "agreement": "The slab's 3 methods with dispersion span 0.19 eV, or 15% of r²SCAN+rVV10's value.", "zero_point_term_to_add_eV": {"r²SCAN+rVV10": -0.03}}, {"quantity": "reverse barrier", "definition": "The energy of saddle 3 less that of the path's end. It's the largest such rise on the way back from the path's end.", "eV": {"r²SCAN+rVV10": 1.0, "HSE06-D3(BJ)": 1.11, "rev-vdW-DF2": 0.89, "RPBE": 0.92, "r²SCAN+rVV10 on a finer k-mesh": 1.0, "r²SCAN+rVV10 in VASP": 1.01}, "agreement": "The slab's 3 methods with dispersion span 0.22 eV, or 22% of r²SCAN+rVV10's value.", "zero_point_term_to_add_eV": {"r²SCAN+rVV10": -0.02}}, {"quantity": "reaction energy"}, {"quantity": "reaction energy to the lowest product found"}], "rate_constants": {"about": "log₁₀ of rates in s⁻¹ over one saddle at one site, by harmonic transition-state theory. Each takes its method's energies, and r²SCAN+rVV10's quantum vibrations of the atoms that the zero-point terms cover, with those under 50 cm⁻¹ raised to that. The spread is that of the methods with dispersion. It isn't the whole error, since tunnelling, other paths, anharmonic motion and the other atoms' entropy are left out. None is given where a barrier is too low for the theory, or from a molecule that the method binds by under 3kT. They haven't been checked against measurements, and aren't rates of growth or etching.", "tables": [{"of": "From the surface before the step over saddle 3.", "rates": [{"celsius": 400, "log10_per_second": {"r²SCAN+rVV10": 3.4, "HSE06-D3(BJ)": 2.7, "rev-vdW-DF2": 4.1, "RPBE": 3.7}, "spread_in_decades": 1.4}, {"celsius": 600, "log10_per_second": {"r²SCAN+rVV10": 5.7, "HSE06-D3(BJ)": 5.1, "rev-vdW-DF2": 6.2, "RPBE": 5.8}, "spread_in_decades": 1.1}, {"celsius": 800, "log10_per_second": {"r²SCAN+rVV10": 7.1, "HSE06-D3(BJ)": 6.6, "rev-vdW-DF2": 7.5, "RPBE": 7.2}, "spread_in_decades": 0.9}, {"celsius": 1000, "log10_per_second": {"r²SCAN+rVV10": 8.0, "HSE06-D3(BJ)": 7.6, "rev-vdW-DF2": 8.4, "RPBE": 8.1}, "spread_in_decades": 0.8}]}, {"of": "Backwards from the path's end over saddle 3.", "rates": [{"celsius": 400, "log10_per_second": {"r²SCAN+rVV10": 5.6, "HSE06-D3(BJ)": 4.9, "rev-vdW-DF2": 6.5, "RPBE": 6.3}, "spread_in_decades": 1.6}, {"celsius": 600, "log10_per_second": {"r²SCAN+rVV10": 7.4, "HSE06-D3(BJ)": 6.8, "rev-vdW-DF2": 8.0, "RPBE": 7.8}, "spread_in_decades": 1.2}, {"celsius": 800, "log10_per_second": {"r²SCAN+rVV10": 8.4, "HSE06-D3(BJ)": 8.0, "rev-vdW-DF2": 9.0, "RPBE": 8.8}, "spread_in_decades": 1.0}, {"celsius": 1000, "log10_per_second": {"r²SCAN+rVV10": 9.2, "HSE06-D3(BJ)": 8.8, "rev-vdW-DF2": 9.6, "RPBE": 9.5}, "spread_in_decades": 0.8}]}]}, "notes": ["HSE06-D3(BJ)'s values are less sure, since the program warned of the surface before the step, saddle 1, saddle 2, saddle 3, saddle 4 and the path's end (dispersion reference change).", "r²SCAN+rVV10 on a finer k-mesh's values are less sure, since the program warned of saddle 1 (changed order)."], "states": {"about": "All of these are r²SCAN+rVV10's, unless a key names another method. An atom's number is its place in the cell, and a bonded neighbour is any atom within about 1.3 times the sum of the covalent radii, which at a saddle can be a mere contact. Energies count from the surface before the step, with any arriving gas far away. An imaginary wavenumber is from DFT's curvature along a direction that the optimiser's model gave, so its size is a lower limit. Bader's charges are left out where their basins were doubtful, and on a slab with covalent bonds between like atoms, where their signs can mislead. Löwdin's are on another scale, and are too positive by the electrons that their orbitals miss, as their mean shows. Atoms' moments are Hirshfeld's. A slab's gap and edges are those of the whole thin slab at its k-points, surface states and underside included, so they aren't the material's own. Those points omit Γ, so they can overstate even the slab's gap, and serve only to compare states. The dipole is the whole cell's, and is positive where its positive end is on top.", "in_order": [{"state": "the surface before the step", "is": "a minimum", "energy_eV": 0.0, "bonded_neighbours_Å": {"Si8": "Si20 2.39, Si7 2.40, Si24 2.44, Ge145 2.43", "Ge145": "Si8 2.43, Si12 2.48, Si24 2.51"}, "loewdin_charges_e": {"Si8": 0.11, "Ge145": 0.01, "mean of all atoms": 0.04}, "gap_eV": {"r²SCAN+rVV10": 0.62, "HSE06-D3(BJ)": 0.98}, "band_edges_from_the_vacuum_eV": {"r²SCAN+rVV10": {"highest_filled": -5.25, "lowest_empty": -4.63}, "HSE06-D3(BJ)": {"highest_filled": -5.39, "lowest_empty": -4.42}}, "dipole_e_Å": -0.24}, {"state": "the path's start", "is": "a minimum", "energy_eV": 0.0}, {"state": "intermediate 1", "is": "a minimum", "energy_eV": 0.18}, {"state": "saddle 1", "is": "a saddle", "energy_eV": 0.66, "imaginary_wavenumber_per_cm": 95, "bonded_neighbours_Å": {"Si8": "Si20 2.33, Si24 2.35, Si7 2.43, Ge145 2.41", "Ge145": "Si8 2.41, Si12 2.44, Si24 2.78"}, "loewdin_charges_e": {"Si8": 0.13, "Ge145": 0.13, "mean of all atoms": 0.04}, "moments_muB": {"cell": 0.0, "Si11": -0.54, "Ge145": 0.33}, "gap_eV": {"r²SCAN+rVV10": 0.36, "HSE06-D3(BJ)": 0.64}, "dipole_e_Å": -0.19}, {"state": "intermediate 2", "is": "a minimum", "energy_eV": 0.37, "other_bonds_since_the_reactants": "Si7–Ge145 formed, and Si12–Ge145 and Si24–Ge145 parted"}, {"state": "saddle 2", "is": "a saddle", "energy_eV": 0.45, "imaginary_wavenumber_per_cm": 172, "bonded_neighbours_Å": {"Si8": "Si24 2.31, Si20 2.35, Si7 2.56, Ge145 2.40", "Ge145": "Si8 2.40, Si7 2.49, Si12 2.80"}, "loewdin_charges_e": {"Si8": 0.06, "Ge145": 0.14, "mean of all atoms": 0.04}, "moments_muB": {"cell": 0.0, "Si11": -0.37, "Si7": 0.13, "Si12": 0.13}, "gap_eV": {"r²SCAN+rVV10": 0.31, "HSE06-D3(BJ)": 0.5}, "dipole_e_Å": -0.15, "other_bonds_since_the_reactants": "Si7–Ge145 formed, and Si24–Ge145 parted"}, {"state": "intermediate 3", "is": "a minimum", "energy_eV": 0.27, "other_bonds_since_the_reactants": "Si7–Ge145 formed, and Si12–Ge145 and Si24–Ge145 parted"}, {"state": "saddle 3", "is": "a saddle", "energy_eV": 1.3, "imaginary_wavenumber_per_cm": 199, "bonded_neighbours_Å": {"Si8": "Ge145 2.34, Si20 2.37, Si24 2.42", "Ge145": "Si8 2.34, Si7 2.48, Si12 2.63, Si24 2.66"}, "loewdin_charges_e": {"Si8": -0.03, "Ge145": 0.1, "mean of all atoms": 0.04}, "moments_muB": {"cell": 0.0, "Si7": -0.22, "Si12": 0.15, "Si8": -0.12}, "gap_eV": {"r²SCAN+rVV10": 0.2, "HSE06-D3(BJ)": 0.42}, "dipole_e_Å": -0.22, "other_bonds_since_the_reactants": "Si7–Ge145 formed, and Si7–Si8 parted"}, {"state": "intermediate 4", "is": "a minimum", "energy_eV": 0.79, "other_bonds_since_the_reactants": "Si7–Ge145 and Si20–Ge145 formed, and Si7–Si8 and Si12–Ge145 parted"}, {"state": "saddle 4", "is": "a saddle", "energy_eV": 1.0, "imaginary_wavenumber_per_cm": 118, "bonded_neighbours_Å": {"Si8": "Ge145 2.24, Si24 2.43", "Ge145": "Si8 2.24, Si7 2.38, Si20 2.53, Si24 2.78"}, "loewdin_charges_e": {"Si8": 0.16, "Ge145": 0.12, "mean of all atoms": 0.04}, "gap_eV": {"r²SCAN+rVV10": 0.78, "HSE06-D3(BJ)": 1.16}, "dipole_e_Å": -0.27, "other_bonds_since_the_reactants": "Si7–Ge145 and Si20–Ge145 formed, and Si7–Si8, Si8–Si20 and Si12–Ge145 parted"}, {"state": "the path's end", "is": "a minimum", "energy_eV": 0.29, "bonded_neighbours_Å": {"Si8": "Si12 2.39, Si24 2.40, Ge145 2.40", "Ge145": "Si8 2.40, Si20 2.45, Si7 2.47, Si24 2.55"}, "loewdin_charges_e": {"Si8": 0.04, "Ge145": 0.03, "mean of all atoms": 0.04}, "gap_eV": {"r²SCAN+rVV10": 0.62, "HSE06-D3(BJ)": 0.98}, "dipole_e_Å": -0.26, "other_bonds_since_the_reactants": "Si7–Ge145, Si8–Si12 and Si20–Ge145 formed, and Si7–Si8, Si8–Si20 and Si12–Ge145 parted"}]}, "structures": {"about": "Positions in Å of the reacting groups and the atoms that hold them, with the vacuum along +z. The slab is periodic in its plane, so two bonded atoms may be printed a cell apart. The minima and saddles are r²SCAN+rVV10's.", "the path's start": "Si7 8.07 3.79 15.41; Si8 10.45 3.91 15.09; Si12 10.67 7.45 15.17; Si20 11.23 1.93 13.99; Si24 11.31 5.70 13.65; Ge145 11.96 5.54 16.07", "saddle 1": "Si7 8.15 3.87 15.45; Si8 10.50 3.73 14.83; Si12 10.51 7.53 15.03; Si20 11.28 1.76 13.87; Si24 11.21 5.67 13.72; Ge145 10.62 5.53 16.43", "saddle 2": "Si7 8.23 3.93 15.14; Si8 10.78 3.82 14.97; Si12 10.70 7.41 15.28; Si20 11.25 1.78 13.92; Si24 11.29 5.72 13.75; Ge145 9.75 5.17 16.67", "saddle 3": "Si7 7.77 4.05 15.43; Si8 11.94 3.80 15.16; Si12 10.58 7.35 15.20; Si20 11.32 1.86 13.94; Si24 11.26 5.63 13.72; Ge145 10.04 4.89 15.97", "saddle 4": "Si7 7.74 3.69 15.43; Si8 12.24 4.38 15.61; Si12 10.83 7.56 15.34; Si20 11.20 1.88 13.93; Si24 11.31 5.77 13.84; Ge145 10.12 3.72 15.28", "the path's end": "Si7 7.99 3.77 15.44; Si8 11.94 5.60 15.97; Si12 10.66 7.46 15.18; Si20 11.23 1.92 13.98; Si24 11.34 5.73 13.66; Ge145 10.44 3.90 15.20"}, "notes_on_the_results": {"doubts": ["In at least one state a bare dimer is flat, with opposed spins, where the clean face's are buckled. ", "The program warned of the lowest product in HSE06-D3(BJ) (dispersion reference change).", "The total spin changes between the path's start and intermediate 1. The crossing between the spin states wasn't calculated, and may lie higher or slow the step.", "The total spin changes between intermediate 1 and saddle 1. The crossing between the spin states wasn't calculated, and may lie higher or slow the step.", "The total spin changes between saddle 1 and intermediate 2. The crossing between the spin states wasn't calculated, and may lie higher or slow the step.", "The total spin changes between intermediate 2 and saddle 2. The crossing between the spin states wasn't calculated, and may lie higher or slow the step.", "The program warned of the electronic state or energy of intermediate 1 (changed order).", "The program warned of the electronic state or energy of saddle 1 (cancelled moments, unconfirmed state).", "The program warned of the electronic state or energy of intermediate 2 (changed order).", "The program warned of the electronic state or energy of saddle 3 (changed order)."]}, "run_times": ["relaxations with the learned potential PET-MAD and D3(BJ), 5 runs (145 atoms): 62 to 340 s each on 8 vCPUs (AMD EPYC, Intel Xeon).", "r²SCAN+rVV10 relaxation in our DFT code, with the learned potential PET-MAD choosing the steps, 11 runs (145 atoms): 45 to 126 s each on 16 vCPUs (AMD EPYC).", "r²SCAN+rVV10 single point in our DFT code, with a search for lower electronic states, 29 runs (145 atoms): 129 to 958 s each on 16 vCPUs (AMD EPYC, Intel Xeon).", "search for the step's paths with the learned potential PET-MAD and D3(BJ) (145 atoms): 8,529 s on 16 vCPUs (AMD EPYC).", "r²SCAN+rVV10 search for saddles and their ends in our DFT code, with the learned potential PET-MAD choosing the steps, 2 runs (145 atoms): 2,519 to 17,725 s each on 16 vCPUs (AMD EPYC).", "rev-vdW-DF2 single point in our DFT code, with a search for lower electronic states, 2 runs (145 atoms): 65 to 108 s each on 16 vCPUs (AMD EPYC).", "RPBE single point in our DFT code, with a search for lower electronic states, 2 runs (145 atoms): 39 to 50 s each on 16 vCPUs (AMD EPYC).", "HSE06-D3(BJ) single point in our DFT code, with a search for lower electronic states (145 atoms): 678 s on 16 vCPUs (AMD EPYC).", "a run of our DFT code that needed more memory (145 atoms): 437 s on 16 vCPUs (AMD EPYC).", "r²SCAN+rVV10 single point in our DFT code, with a search for lower electronic states (145 atoms): 222 s on 32 vCPUs (AMD EPYC).", "HSE06-D3(BJ) single point in our DFT code, with a search for lower electronic states (145 atoms): 23 s on one H200.", "rev-vdW-DF2 single points on 5 structures in our DFT code, with a search for lower electronic states (145 atoms): 888 s on 16 vCPUs (AMD EPYC).", "RPBE single points on 5 structures in our DFT code, with a search for lower electronic states (145 atoms): 579 s on 16 vCPUs (AMD EPYC).", "HSE06-D3(BJ) single points on 5 structures in our DFT code, with a search for lower electronic states (145 atoms): 128 s on one H200.", "r²SCAN+rVV10 single points on 5 structures in our DFT code, with a search for lower electronic states (145 atoms): 3,603 s on 32 vCPUs (AMD EPYC).", "r²SCAN+rVV10 force constants by finite differences in our DFT code, 6 runs (145 atoms): 450 to 1,621 s each on 16 vCPUs (AMD EPYC, Intel Xeon)."]}